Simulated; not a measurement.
{"series": "Si in the voids of amorphous W–N", "what_changes": "the share of N", "about": "These values are gathered from the members' own records, and the series may have further members that aren't given here. A pair of members is compared in the methods that have both. The methods disagree on it if two put it in opposite orders, each by more than any stated margin, and it's otherwise too close to tell if one is within that margin. Signs are counted likewise. A percentage is null where the mean size is within the margin. Agreement between methods doesn't show that they're right.", "quantities": [{"quantity": "the mean solution energy of an extra atom that was put into a void, against its element, in eV", "methods_and_checks": ["Plane-wave PAW DFT, on paths that a learned potential proposed, in cells of 100 to 120 atoms that learned potentials quenched. The other methods are single points on them, and PBEsol's and RPBE's are scaled to their own volumes. This missed its check. It rests on three loose measurements of Cu's activation energy, with a mark of 25% on average. The last probably includes the energy of solution, and our mean top over the element is 58% under it. We found no value that we could use for amorphous Ta–N, Ta–Si–N, Ti–Si–N, W–N or a carbide. In 32 scored cases in metallic glasses the same barrier was on average 53% off, and too low in all. So these single hops' barriers and rates shouldn't be taken for those of long-range diffusion. No solution energy was checked. Sites differ, so in nitrides and carbides a case's mean solution energy has a standard error of about 0.24 eV (34% of its typical size), and its mean barrier one of 0.23 eV (18%). In other hosts those are 0.16 eV (26%) and 0.18 eV (16%)."], "members": [{"member": "amorphous W₄N", "note": "Its record has doubts on 3 of 6 places.", "PBEsol": 0.09, "RPBE": 0.4}, {"member": "amorphous W₂N", "note": "In 1 of 6 places it took a host atom's site. Its record has doubts on 2 of 6 places.", "r²SCAN": 0.22, "PBEsol": -0.18, "RPBE": 0.27}, {"member": "amorphous WN", "PBEsol": -0.41, "RPBE": 0.16}]}, {"quantity": "the mean barrier of the lowest single hop that was found from where it came to rest, in eV", "methods_and_checks": ["Plane-wave PAW DFT, on paths that a learned potential proposed, in cells of 100 to 120 atoms that learned potentials quenched. The other methods are single points on them, and PBEsol's and RPBE's are scaled to their own volumes. This missed its check. It rests on three loose measurements of Cu's activation energy, with a mark of 25% on average. The last probably includes the energy of solution, and our mean top over the element is 58% under it. We found no value that we could use for amorphous Ta–N, Ta–Si–N, Ti–Si–N, W–N or a carbide. In 32 scored cases in metallic glasses the same barrier was on average 53% off, and too low in all. So these single hops' barriers and rates shouldn't be taken for those of long-range diffusion. No solution energy was checked. Sites differ, so in nitrides and carbides a case's mean solution energy has a standard error of about 0.24 eV (34% of its typical size), and its mean barrier one of 0.23 eV (18%). In other hosts those are 0.16 eV (26%) and 0.18 eV (16%)."], "members": [{"member": "amorphous W₄N", "note": "Its record has doubts on 3 of 6 places.", "r²SCAN": 1.65, "PBEsol": 1.55, "RPBE": 1.5}, {"member": "amorphous W₂N", "note": "In 1 of 6 places it took a host atom's site. Its record has doubts on 2 of 6 places.", "PBEsol": 1.43, "RPBE": 1.47}, {"member": "amorphous WN", "r²SCAN": 1.78, "PBEsol": 1.67, "RPBE": 1.55}]}, {"quantity": "the mean energy at that hop's top, against the guest's element, in eV", "methods_and_checks": ["Plane-wave PAW DFT, on paths that a learned potential proposed, in cells of 100 to 120 atoms that learned potentials quenched. The other methods are single points on them, and PBEsol's and RPBE's are scaled to their own volumes. This missed its check. It rests on three loose measurements of Cu's activation energy, with a mark of 25% on average. The last probably includes the energy of solution, and our mean top over the element is 58% under it. We found no value that we could use for amorphous Ta–N, Ta–Si–N, Ti–Si–N, W–N or a carbide. In 32 scored cases in metallic glasses the same barrier was on average 53% off, and too low in all. So these single hops' barriers and rates shouldn't be taken for those of long-range diffusion. No solution energy was checked. Sites differ, so in nitrides and carbides a case's mean solution energy has a standard error of about 0.24 eV (34% of its typical size), and its mean barrier one of 0.23 eV (18%). In other hosts those are 0.16 eV (26%) and 0.18 eV (16%)."], "members": [{"member": "amorphous W₄N", "note": "Its record has doubts on 3 of 6 places.", "r²SCAN": 2.02, "PBEsol": 1.65, "RPBE": 1.9}, {"member": "amorphous W₂N", "note": "In 1 of 6 places it took a host atom's site. Its record has doubts on 2 of 6 places.", "PBEsol": 1.24}, {"member": "amorphous WN", "r²SCAN": 1.7, "PBEsol": 1.26, "RPBE": 1.71}]}]}